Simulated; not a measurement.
{"series": "Ions by the loss of NiPr2 from Si(NiPr2)X2, in the gas", "what_changes": "the ligand X", "about": "These values are gathered from the members' own records, and the series may have further members that aren't given here. A pair of members is compared in the methods that have both. The methods disagree on it if two put it in opposite orders, each by more than any stated margin, and it's otherwise too close to tell if one is within that margin. Signs are counted likewise. A percentage is null where the mean size is within the margin. Agreement between methods doesn't show that they're right.", "quantities": [{"quantity": "the threshold at 0 K of dissociative attachment, with the electron on what is lost, in eV", "methods_and_checks": ["A threshold is the least energy that an electron has to bring for the parts at rest, with no barrier or resonance calculated, and a negative one means that the step gives out energy. Single points in PySCF, in a triple-zeta basis with diffuse functions (quadruple zeta for CCSD(T)), on ωB97X-D3(BJ) structures, with a shared spin–orbit shift and, unless the value is vertical, zero-point energy. A member may never have been made. Each ion has the lowest form that any start reached. Other isomers weren't searched for, and may lie lower. Thresholds of attachment aren't checked against measurements."], "members": [{"member": "e⁻ + SiH2(NiPr2) → SiH2 + NiPr2⁻ (X = H)", "ωB97M-V": 2.07, "PBE0-D3(BJ)": 2.38, "r²SCAN-D4": 2.37, "B2GP-PLYP-D3(BJ)": 2.26, "CCSD(T)": 2.09}, {"member": "e⁻ + SiMe2(NiPr2) → SiMe2 + NiPr2⁻ (X = Me)", "ωB97M-V": 1.93, "PBE0-D3(BJ)": 2.22, "r²SCAN-D4": 2.18, "B2GP-PLYP-D3(BJ)": 2.11}, {"member": "e⁻ + SiF2(NiPr2) → SiF2 + NiPr2⁻ (X = F)", "ωB97M-V": 1.08, "PBE0-D3(BJ)": 1.44, "r²SCAN-D4": 1.46, "B2GP-PLYP-D3(BJ)": 1.32}, {"member": "e⁻ + SiCl2(NiPr2) → SiCl2 + NiPr2⁻ (X = Cl)", "ωB97M-V": 1.3, "PBE0-D3(BJ)": 1.62, "r²SCAN-D4": 1.57, "B2GP-PLYP-D3(BJ)": 1.53}], "agreement": {"margin": 0.05, "all methods": {"on_each_member's_sign": {"agree": 4, "disagree": 0}, "on_each_pair's_order": {"agree": 6, "disagree": 0}}, "PBE0-D3(BJ) against ωB97M-V": {"on_each_member's_sign": {"agree": 4, "disagree": 0}, "on_each_pair's_order": {"agree": 6, "disagree": 0}, "mean_difference": 0.32, "mean_absolute_difference_as_percent_of_the_mean_size": 20.1, "mean_absolute_difference_in_changes_between_members_as_percent_of_their_mean_size": 6.1}, "r²SCAN-D4 against ωB97M-V": {"on_each_member's_sign": {"agree": 4, "disagree": 0}, "on_each_pair's_order": {"agree": 6, "disagree": 0}, "mean_difference": 0.3, "mean_absolute_difference_as_percent_of_the_mean_size": 18.8, "mean_absolute_difference_in_changes_between_members_as_percent_of_their_mean_size": 11.7}, "B2GP-PLYP-D3(BJ) against ωB97M-V": {"on_each_member's_sign": {"agree": 4, "disagree": 0}, "on_each_pair's_order": {"agree": 6, "disagree": 0}, "mean_difference": 0.21, "mean_absolute_difference_as_percent_of_the_mean_size": 13.2, "mean_absolute_difference_in_changes_between_members_as_percent_of_their_mean_size": 6.1}}}, {"quantity": "the threshold at 0 K of dissociative ionisation, in eV", "methods_and_checks": ["A threshold is the least energy that an electron has to bring for the parts at rest, with no barrier or resonance calculated, and a negative one means that the step gives out energy. Single points in PySCF, in a triple-zeta basis with diffuse functions (quadruple zeta for CCSD(T)), on ωB97X-D3(BJ) structures, with a shared spin–orbit shift and, unless the value is vertical, zero-point energy. A member may never have been made. Each ion has the lowest form that any start reached. Other isomers weren't searched for, and may lie lower. The check that follows covers only the members that are marked as within it. On 16 measured thresholds of dissociative ionisation (of halomethanes, three hydrides and three carbonyls), ωB97M-V is off by a mean of 0.25 eV (2.1%), which passes the limit of 3% that was set beforehand, as do its trends."], "members": [{"member": "e⁻ + SiH2(NiPr2) → SiH2⁺ + NiPr2 + 2 e⁻ (X = H)", "ωB97M-V": 11.85, "PBE0-D3(BJ)": 11.95, "r²SCAN-D4": 11.89, "B2GP-PLYP-D3(BJ)": 11.9, "CCSD(T)": 12.01}, {"member": "e⁻ + SiMe2(NiPr2) → SiMe2⁺ + NiPr2 + 2 e⁻ (X = Me)", "ωB97M-V": 10.41, "PBE0-D3(BJ)": 10.41, "r²SCAN-D4": 10.31, "B2GP-PLYP-D3(BJ)": 10.49}, {"member": "e⁻ + SiF2(NiPr2) → SiF2⁺ + NiPr2 + 2 e⁻ (X = F)", "ωB97M-V": 12.61, "PBE0-D3(BJ)": 12.69, "r²SCAN-D4": 12.55, "B2GP-PLYP-D3(BJ)": 12.7}, {"member": "e⁻ + SiCl2(NiPr2) → SiCl2⁺ + NiPr2 + 2 e⁻ (X = Cl)", "ωB97M-V": 11.67, "PBE0-D3(BJ)": 11.71, "r²SCAN-D4": 11.55, "B2GP-PLYP-D3(BJ)": 11.77}], "agreement": {"margin": 0.05, "all methods": {"on_each_member's_sign": {"agree": 4, "disagree": 0}, "on_each_pair's_order": {"agree": 6, "disagree": 0}}, "PBE0-D3(BJ) against ωB97M-V": {"on_each_member's_sign": {"agree": 4, "disagree": 0}, "on_each_pair's_order": {"agree": 6, "disagree": 0}, "mean_difference": 0.055, "mean_absolute_difference_as_percent_of_the_mean_size": 0.5, "mean_absolute_difference_in_changes_between_members_as_percent_of_their_mean_size": 5.0}, "r²SCAN-D4 against ωB97M-V": {"on_each_member's_sign": {"agree": 4, "disagree": 0}, "on_each_pair's_order": {"agree": 6, "disagree": 0}, "mean_difference": -0.06, "mean_absolute_difference_as_percent_of_the_mean_size": 0.7, "mean_absolute_difference_in_changes_between_members_as_percent_of_their_mean_size": 7.7}, "B2GP-PLYP-D3(BJ) against ωB97M-V": {"on_each_member's_sign": {"agree": 4, "disagree": 0}, "on_each_pair's_order": {"agree": 6, "disagree": 0}, "mean_difference": 0.08, "mean_absolute_difference_as_percent_of_the_mean_size": 0.7, "mean_absolute_difference_in_changes_between_members_as_percent_of_their_mean_size": 2.4}}}, {"quantity": "the threshold at 0 K of dissociative attachment, with the electron on what remains, in eV", "methods_and_checks": ["A threshold is the least energy that an electron has to bring for the parts at rest, with no barrier or resonance calculated, and a negative one means that the step gives out energy. Single points in PySCF, in a triple-zeta basis with diffuse functions (quadruple zeta for CCSD(T)), on ωB97X-D3(BJ) structures, with a shared spin–orbit shift and, unless the value is vertical, zero-point energy. A member may never have been made. Each ion has the lowest form that any start reached. Other isomers weren't searched for, and may lie lower. Thresholds of attachment aren't checked against measurements."], "members": [{"member": "e⁻ + SiH2(NiPr2) → SiH2⁻ + NiPr2 (X = H)", "ωB97M-V": 1.83, "PBE0-D3(BJ)": 1.77, "r²SCAN-D4": 1.64, "B2GP-PLYP-D3(BJ)": 1.97, "CCSD(T)": 1.84}, {"member": "e⁻ + SiMe2(NiPr2) → SiMe2⁻ + NiPr2 (X = Me)", "ωB97M-V": 2.34, "PBE0-D3(BJ)": 2.3, "r²SCAN-D4": 2.18, "B2GP-PLYP-D3(BJ)": 2.44}, {"member": "e⁻ + SiF2(NiPr2) → SiF2⁻ + NiPr2 (X = F)", "ωB97M-V": 1.62, "PBE0-D3(BJ)": 1.62, "r²SCAN-D4": 1.61, "B2GP-PLYP-D3(BJ)": 1.79}, {"member": "e⁻ + SiCl2(NiPr2) → SiCl2⁻ + NiPr2 (X = Cl)", "ωB97M-V": 0.96, "PBE0-D3(BJ)": 0.95, "r²SCAN-D4": 0.88, "B2GP-PLYP-D3(BJ)": 1.1}], "agreement": {"margin": 0.05, "all methods": {"on_each_member's_sign": {"agree": 4, "disagree": 0}, "on_each_pair's_order": {"agree": 5, "disagree": 0, "too_close_to_tell": 1}}, "PBE0-D3(BJ) against ωB97M-V": {"on_each_member's_sign": {"agree": 4, "disagree": 0}, "on_each_pair's_order": {"agree": 6, "disagree": 0}, "mean_difference": -0.0275, "mean_absolute_difference_as_percent_of_the_mean_size": 1.6, "mean_absolute_difference_in_changes_between_members_as_percent_of_their_mean_size": 4.8}, "r²SCAN-D4 against ωB97M-V": {"on_each_member's_sign": {"agree": 4, "disagree": 0}, "on_each_pair's_order": {"agree": 5, "disagree": 0, "too_close_to_tell": 1}, "mean_difference": -0.11, "mean_absolute_difference_as_percent_of_the_mean_size": 6.5, "mean_absolute_difference_in_changes_between_members_as_percent_of_their_mean_size": 14.3}, "B2GP-PLYP-D3(BJ) against ωB97M-V": {"on_each_member's_sign": {"agree": 4, "disagree": 0}, "on_each_pair's_order": {"agree": 6, "disagree": 0}, "mean_difference": 0.138, "mean_absolute_difference_as_percent_of_the_mean_size": 8.1, "mean_absolute_difference_in_changes_between_members_as_percent_of_their_mean_size": 4.8}}}]}